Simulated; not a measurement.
{"formula": "Na2LiMgH5", "space_group": "Cmc2_1", "property": "Bader charges", "method": {"name": "r²SCAN, with Bader's analysis of the density", "program": "our DFT code", "known_error": "In our tests on over 100 crystals, our DFT code's and VASP's mean charges of an element differed by 0.01 e in the median, and by about 0.3 e at most, in perchlorates, where our DFT code's match a calculation with all the electrons."}, "notes": ["A Bader charge is not an oxidation state: in a salt it's usually smaller, and in an alloy it also counts how the atoms share the space.", "Our own script averages the atoms' charges, and gives any maximum of the density on a bond between two like atoms of a non-metal or metalloid to those atoms.", "The remaining notes are on the crystal's structure and ground state.", "The gap in r²SCAN is typically 20 to 30% too narrow, by our tests."], "structure": {"cell": {"a": 3.239, "b": 12.491, "c": 10.392}, "sites": [["Na", "4a", 0, 0.1024, 0], ["Na", "4a", 0, 0.1527, 0.3815], ["Li", "4a", 0, 0.2275, 0.6497], ["Mg", "4a", 0, 0.458, 0.2181], ["H", "4a", 0, 0.0618, 0.6341], ["H", "4a", 0, 0.2774, 0.0182], ["H", "4a", 0, 0.3085, 0.2669], ["H", "4a", 0, 0.3879, 0.6695], ["H", "4a", 0, 0.499, 0.8918]], "relaxed_in": "r²SCAN", "starting_structure": "a calculated one from the Alexandria database"}, "values": {"mean_charges_e": {"Na": 0.84, "Li": 0.88, "Mg": 1.65, "H": -0.84}, "mean_basin_volumes_Å3": {"Na": 9.7, "Li": 3.7, "Mg": 6.1, "H": 15.2}}, "ground_state": {"method": "r²SCAN", "program": "our DFT code", "energy_above_hull_meV_per_atom": 58, "magnetic_order": "none"}, "run_times": {"this_property": ["Our DFT code, r²SCAN single point with Bader charges (18 atoms, 180 k-points): 34 s on 4 vCPUs (Intel Xeon)."]}}